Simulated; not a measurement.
{"formula": "BaSr5Pt3", "space_group": "P2/m", "property": "relaxed structure and formation energy", "method": {"name": "r²SCAN", "program": "our DFT code", "known_error": "On alloys and other crystals with few anions or none in our tests, it missed measured formation enthalpies by 0.05 eV per atom and volumes by 1.5% on average. Its competing phases and elements may have used any of our builds. Put on one zero, their energies agreed within 0.13 meV per atom in nine of ten, but about one magnetic run in fifty ended in another state."}, "notes": ["A learned potential took the relaxation's first steps, and DFT finished it. No distortion of lower symmetry was looked for, except any that an order of spins or orbitals brings, so the crystal may be unstable against one.", "The values with spin–orbit coupling rest on a further run, with no atom moved. All the others leave it out. In our tests on six compounds, our DFT code and VASP differed by 0.01 eV per atom on average in the coupling's effect on the formation energy.", "The hull is built from a list of measured and predicted phases of these elements, in the same method. Most of those were relaxed by a learned potential and then loosely by DFT, which in a few left the potential's cell as it was.", "In our tests the cohesive energies of 22 transition metals missed by 0.4 eV per atom on average, and a compound carries its elements' errors in proportion.", "The states at the Fermi level are averaged over about 0.1 eV.", "A label such as Sr1 counts that element's sites, in the structure's order.", "The formation energy is relative to bcc Ba, fcc Sr (ferromagnetic in r²SCAN, unlike the real metal; the moments lower that metal by about 8 meV per Sr atom) and fcc Pt.", "Our list of phases has no other structure of this formula, so none was compared."], "structure": {"cell": {"a": 7.146, "b": 4.494, "c": 21.662, "beta": 90.68}, "sites": [["Ba", "2m", 0.2758, 0, 0.2268], ["Sr", "2m", 0.2757, 0, 0.8943], ["Sr", "2m", 0.2908, 0, 0.5626], ["Sr", "2n", 0.2066, 0.5, 0.3988], ["Sr", "2n", 0.2237, 0.5, 0.0574], ["Sr", "2n", 0.2266, 0.5, 0.7258], ["Pt", "1a", 0, 0, 0], ["Pt", "1h", 0.5, 0.5, 0.5], ["Pt", "2m", 0.0071, 0, 0.6656], ["Pt", "2n", 0.4964, 0.5, 0.8355]], "relaxed_in": "r²SCAN", "before_relaxation": {"source": "a calculated one from the Alexandria database", "space_group": "P2/m", "cell": {"a": 7.136, "b": 4.526, "c": 21.742, "beta": 90.93}, "sites": [["Ba", "2m", 0.2657, 0, 0.223], ["Sr", "2m", 0.2664, 0, 0.8914], ["Sr", "2m", 0.2801, 0, 0.5586], ["Sr", "2n", 0.2164, 0.5, 0.3949], ["Sr", "2n", 0.233, 0.5, 0.0541], ["Sr", "2n", 0.2373, 0.5, 0.7225], ["Pt", "1a", 0, 0, 0], ["Pt", "1h", 0.5, 0.5, 0.5], ["Pt", "2m", 0.009, 0, 0.665], ["Pt", "2n", 0.4935, 0.5, 0.8364]]}}, "values": {"formation_energy_eV_per_atom": -0.704, "energy_above_hull_meV_per_atom": 11, "cohesive_energy_eV_per_atom": 3.82, "band_gap_eV": 0.0, "states_at_fermi_level_per_eV_per_atom": 0.3, "unenhanced_sommerfeld_coefficient_mJ_per_K2_per_mol_of_atoms": 0.71, "density_g_per_cm3": 5.54, "volume_Å3_per_atom": 38.65, "magnetic_order": "none", "formation_energy_with_spin_orbit_eV_per_atom": -0.653, "band_gap_with_spin_orbit_eV": 0.0, "states_at_fermi_level_with_spin_orbit_per_eV_per_atom": 0.29, "dimensions_of_bonding": 3, "is_polar": false, "nearest_neighbours_Å": {"Sr–Pt": 3.02, "Ba–Pt": 3.09}, "neighbours": {"Ba": "3 Pt (2 at 3.09 and 1 at 3.10 Å)", "Sr1, Sr2, Sr3, Sr4 and Sr5": "3 Pt at 3.02 to 3.05 Å", "Pt1 and Pt2": "6 Sr at 3.02 to 3.04 Å [octahedron, angles 84 to 96°]", "Pt3": "5 Sr (3 at 3.03 and 2 at 3.05 Å) and 1 Ba at 3.10 Å", "Pt4": "4 Sr (2 at 3.03, 1 at 3.04 and 1 at 3.05 Å) and 2 Ba at 3.09 Å"}, "lowest_mixture_of_other_formulas": [{"formula": "Sr2Pt", "space_group": "Fm-3m", "share_of_atoms": 0.833, "formation_energy_eV_per_atom": -0.714, "structure_is_from": "Alexandria"}, {"formula": "Ba2Pt", "space_group": "R-3m", "share_of_atoms": 0.167, "formation_energy_eV_per_atom": -0.723, "structure_is_from": "Alexandria"}], "energy_above_that_mixture_meV_per_atom": 11}, "notes_on_the_results": {"notes": ["The relaxed crystal is itself among the listed phases, one from Alexandria.", "No lower state came from starting with parallel spins.", "It has no gap, as the valence and conduction bands overlap, by at least 0.64 eV.", "With spin–orbit coupling it has no gap, as the valence and conduction bands overlap by at least 0.48 eV. Without it there is none, as they overlap by at least 0.64 eV. The two overlaps come from different k-points, so a change in them needn't all be the coupling's."]}, "run_times": {"relaxation_and_ground_state": ["The learned potential PET-MAD, first guess at the structure, which DFT may not use (18 atoms): 20 s on 4 vCPUs (AMD EPYC).", "Our DFT code, r²SCAN single point (18 atoms, 18 k-points, spin-polarised): 60 s on 4 vCPUs (AMD EPYC).", "Our DFT code, r²SCAN single point, 3 runs (18 atoms, 48 k-points, light settings): from 8 s to 16 s (spin-polarised) on 16 vCPUs (AMD EPYC), summing to 38 s.", "Our DFT code, r²SCAN relaxation, 2 runs (18 atoms): 24 s (144 k-points, 2 steps) and 30 s (60 k-points, 5 steps) on 16 vCPUs (AMD EPYC).", "Our DFT code, r²SCAN single point with band energies, 3 runs (18 atoms, 70 k-points): from 21 s (bands at 33 k-points) to 42 s (bands at 114 k-points) on 16 vCPUs (AMD EPYC), summing to 84 s.", "Our DFT code, r²SCAN single point with density of states (18 atoms, 30 k-points, 240-point k-mesh for the density of states): 27 s on 16 vCPUs (AMD EPYC).", "Our DFT code, r²SCAN+SOC single point with density of states (18 atoms, 30 k-points, 240-point k-mesh for the density of states): 99 s on 16 vCPUs (AMD EPYC).", "Our DFT code, r²SCAN+SOC single point with band energies (18 atoms, 30 k-points, bands at 15 k-points): 48 s on 16 vCPUs (AMD EPYC).", "Together these used 99 vCPU-minutes."]}}